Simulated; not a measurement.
{"formula": "CaMgAu2Ga2", "space_group": "P-3m1", "property": "optical response and colour of a metal", "method": {"name": "r²SCAN", "program": "dft", "known_error": "In our tests on 21 metals, its reflectance near 633 nm missed the measured one by 4 percentage points in the median, but by 19 to 28 in copper, TiN and AuAl₂, and in an earlier test by 38 in VN."}, "notes": ["The spectrum is that of independent particles, without local fields or spin–orbit coupling. The free electrons' damping isn't calculated, but taken as 0.1 eV. The transitions between bands are smeared by 0.1 eV, and their lifetimes, which would smooth peaks and dips, are left out.", "A reflectance is a flat surface's at normal incidence, and the colour is that of its mirror reflection in daylight. They and ε are means over polarisations. The film is free-standing and has that mean ε, and the sunlight is AM1.5G. The sphere is far smaller than the wavelength, and a value for a range is a mean over photon energy. The dip is the lowest clear local minimum from 390 to 750 nm, and its place is only rough.", "r²SCAN puts the filled d bands of Au too high, so any transitions from them begin too low, in a true metal by some tenths of an eV.", "The lowest plasmon is taken as the first energy at which ε₁ rises through zero with an ε₂ under 2, or under 5 if that zero is sharp. The strongest peak of energy loss can lie far higher. Over 8 eV ε₁ often grazes zero, so the plasmon can be many eV wide, and another zero could have counted. Its energy hasn't been tested against measurement."], "values": {"unscreened_plasma_energy_of_free_electrons_eV": 6.15, "least_unscreened_plasma_energy_over_polarisations_eV": 3.88, "polarisation_of_plasmon_and_onset": "across c", "lowest_plasmon_eV": 12.7, "interband_onset_eV": null, "reflectance_percent": {"450 nm": 45, "550 nm": 56, "633 nm": 69, "650 nm": 69}, "permittivity_at_633_nm": {"ε1": -12, "ε2": 15}, "dip_in_reflectance": {"wavelength_nm": 460, "reflectance_percent": 45}, "interband_ε2": {"0.5 eV": 10, "0.75 eV": 10, "1 eV": 17, "1.25 eV": 29, "1.5 eV": 23, "2 eV": 13, "3 eV": 13, "5 eV": 5.3}, "plasmonic_quality_−ε1/ε2_at_633_nm": 0.8, "colour_CIELAB": {"L*": 81, "a*": 8, "b*": 12, "C*": 14}, "sunlight_absorbed_by_an_opaque_piece_percent": 36, "daylight_through_a_10_nm_film_percent": 36, "width_of_hyperbolic_range_eV": 0.04, "absorption_of_a_small_sphere_in_water_um2_per_um3": {"400 to 700 nm": 21, "700 to 1350 nm": 3.7}, "mean_interband_ε2_from_800_to_2500_nm": 18}, "structure": {"cell": {"a": 4.431, "c": 7.075}, "sites": [["Ca", "1a", 0, 0, 0], ["Mg", "1b", 0, 0, 0.5], ["Au", "2d", "1/3", "2/3", 0.2976], ["Ga", "2d", "1/3", "2/3", 0.7128]], "relaxed_in": "r²SCAN", "starting_structure": "a calculated one from the Alexandria database"}, "ground_state": {"method": "r²SCAN", "program": "dft", "energy_above_hull_meV_per_atom": 1, "magnetic_order": "none"}, "notes_on_the_results": {"notes": ["The free electrons' plasma energy is 6.15 eV (7.0 across c and 3.9 along c). The plasmon is given for light polarised across c, where the crystal conducts best. With the transitions between bands, the lowest plasmon lies at 12.70 eV, where that polarisation's ε₁ rises through zero and ε₂, with the free electrons' part, is 0.91.", "Up to 8 eV, the mean ε₂ of the transitions between bands has local peaks of 29 at 1.3 eV and 13 at 3.0 eV. For light polarised across c, the ε₂ of the transitions between bands is already over 1 at 0.3 eV, the lowest energy that is looked at, so no onset is given. A clear window, in which it stays under 1 just above the plasmon, is looked for only where the plasmon lies under 5 eV.", "At 633 nm, depending on the polarisation, it reflects 71% across c and 67% along c, a contrast of 4 points.", "The absorption of a small sphere of it in water has no strong, clear peak between 0.5 and 5 eV, but rises to 96 μm² per μm³ by 5 eV. The sphere's plasmon needs ε₁ near −3.5 and a small ε₂.", "From 0.78 eV to 1.75 eV, ε₁ is negative for one polarisation and positive for another, and that is the widest of several such stretches. But to count as hyperbolic it has to be larger in size than ε₂ in both, and no such range is 0.05 eV wide. Within that stretch it comes nearest at 1.36 eV, where ε is −31 + 28i across c and 30 + 26i along c."]}, "run_times": {"this_property": ["r²SCAN single point with independent-particle optics (6 atoms, 600 k-points, 84 bands, k·p interpolation between the k-points): 64 s on 4 vCPUs (AMD EPYC)."]}}